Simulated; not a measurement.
{"formula": "Li2V(CO3)2", "space_group": "P2_1/c", "property": "band gap", "method": {"name": "HSE06, without phonons or spin–orbit coupling", "program": "dft", "known_error": "In our tests on seven magnetic oxides of Ti or V, HSE06's gap was 0.9 to 2.2 eV wider than the measured one."}, "notes": ["Excitations within a partly filled d shell can absorb light far below this gap.", "Coordinates of k are in the reciprocal axes of the conventional cell.", "The remaining notes are on the crystal's structure and ground state.", "r²SCAN+U can choose the wrong magnetic order, or give one to a crystal that really has none."], "caution": "The crystal's structure or ground state is in some doubt; see the notes after the results.", "structure": {"cell": {"a": 4.845, "b": 5.737, "c": 9.279, "beta": 119.17}, "sites": [["Li", "4e", 0.318, 0.242, 0.7991], ["V", "2a", 0, 0, 0], ["C", "4e", 0.3689, 0.7889, 0.3649], ["O", "4e", 0.1105, 0.7458, 0.3644], ["O", "4e", 0.3665, 0.5996, 0.7424], ["O", "4e", 0.3652, 0.2268, 0.013]], "relaxed_in": "r²SCAN+U (U = 1 eV on V)", "starting_structure": "a calculated one from the Materials Project"}, "values": {"band_gap_eV": 4.12, "gap_type": "direct", "valence_top_at": "zone-boundary point k = (0.5, 0.5, −0.5)", "conduction_bottom_at": "zone-boundary point k = (0.5, 0.5, −0.5)", "least_direct_gap_eV": 4.12, "sizes_of_the_largest_moments_within_atomic_spheres_μB": {"V": 2.27}}, "ground_state": {"method": "r²SCAN+U", "program": "dft", "energy_above_hull_meV_per_atom": 65, "band_gap_eV": 3.06, "magnetic_order": "antiferromagnetic"}, "notes_on_the_results": {"notes": ["The conduction bands are as low at a point near k = (0.43, 0.33, −0.56), to within 0.01 eV.", "The remaining notes are on the crystal's structure and ground state.", "The crystal's relaxation moved far from the starting structure.", "Another structure of this formula, one from the Materials Project in space group R-3, lies 5 meV per atom below the crystal."]}, "run_times": {"this_property": ["HSE06 single point with band energies (22 atoms, 24 k-points, bands at 6 k-points, spin-polarised): 42 s on 16 vCPUs (Intel Xeon)."]}}